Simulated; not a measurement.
{"series": "On surfaces of ZrF₄, CCl₄ hands one Cl to a metal atom, and leaves with one of the surface's halogen atoms", "what_changes": "the face or the site", "about": "These values are gathered from the members' own records, and the series may have further members that aren't given here. A pair of members is compared in the methods that have both. The methods disagree on it if two put it in opposite orders, each by more than any stated margin, and it's otherwise too close to tell if one is within that margin. Signs are counted likewise. A percentage is null where the mean size is within the margin. Agreement between methods doesn't show that they're right.", "quantities": [{"quantity": "the adsorption energy, in eV", "methods_and_checks": ["A model of a step in thermal atomic layer etching. Materials and reagents are varied systematically, so this pair needn't be a known or workable etch. A star marks what is bound to the surface. Each gas is the one written molecule, though some would condense or form dimers, as those of Al and Ga do strongly. Plane-wave PAW DFT on slabs in the DFT code, with no zero-point terms. A learned potential proposed the structures, r²SCAN+rVV10 converged them, and any other method is a single point on those. This sort missed our check against the temperatures at which chlorosilanes begin to exchange Cl for F on fluoride powders, which tests only an order. Over 14 cases, the path's highest point over the free reagent in r²SCAN+rVV10 put 16 of 22 like pairs (73%) in the measured order, where the mark was 75% and chance gives 50%. No other reagent or sort of surface was tested. Si(CH₃)₄, which doesn't react, lay above SiCl₄ on 5 of the 5 fluorides that have both values, where the mark was 5 of 6. No single step's measured barrier was found. RPBE has no dispersion term, so can put a state that dispersion binds, as it does a large adsorbed molecule, far too high. The methods' agreement is therefore also counted without it. A search with twice the effort and another seed led DFT to a highest saddle or a product over 0.1 eV lower in 8 of 28 repeated cases (by up to 1.19 eV), and to another sort of outcome in 3. On bare oxides alone, it found a lower one in 4 of 7. "], "members": [{"member": "β-ZrF₄(-111)", "note": "F* + CCl₄ → Cl* + CFCl₃. Its own record lists a doubt.", "r²SCAN+rVV10": -0.59, "HSE06-D3(BJ)": -0.54, "rev-vdW-DF2": -0.42, "RPBE": 0.46}, {"member": "β-ZrF₄(100)", "note": "F* + CCl₄ → Cl* + CFCl₃.", "r²SCAN+rVV10": -0.58, "HSE06-D3(BJ)": -0.47, "rev-vdW-DF2": -0.35, "RPBE": 0.7, "ωB97M-V": -0.54}, {"member": "β-ZrF₄(100) with one added ZrF₄ unit", "note": "F* + CCl₄ → Cl* + CFCl₃. Its starting surface lies 0.1 eV above its lowest form. Its own record lists a doubt.", "r²SCAN+rVV10": -0.62, "HSE06-D3(BJ)": -0.51, "rev-vdW-DF2": -0.37, "RPBE": 0.74, "ωB97M-V": -0.58}], "agreement": {"margin": 0.03, "all methods but RPBE": {"on_each_member's_sign": {"agree": 3, "disagree": 0}, "on_each_pair's_order": {"agree": 0, "disagree": 0, "too_close_to_tell": 3}}, "all methods": {"on_each_member's_sign": {"agree": 0, "disagree": 3}, "on_each_pair's_order": {"agree": 0, "disagree": 1, "too_close_to_tell": 2}}, "HSE06-D3(BJ) against r²SCAN+rVV10": {"on_each_member's_sign": {"agree": 3, "disagree": 0}, "on_each_pair's_order": {"agree": 1, "disagree": 0, "too_close_to_tell": 2}, "mean_difference": 0.09, "mean_absolute_difference_as_percent_of_the_mean_size": 15.1, "mean_absolute_difference_in_changes_between_members_as_percent_of_their_mean_size": null}, "rev-vdW-DF2 against r²SCAN+rVV10": {"on_each_member's_sign": {"agree": 3, "disagree": 0}, "on_each_pair's_order": {"agree": 0, "disagree": 0, "too_close_to_tell": 3}, "mean_difference": 0.217, "mean_absolute_difference_as_percent_of_the_mean_size": 36.3, "mean_absolute_difference_in_changes_between_members_as_percent_of_their_mean_size": null}, "ωB97M-V against r²SCAN+rVV10": {"on_each_member's_sign": {"agree": 2, "disagree": 0}, "on_each_pair's_order": {"agree": 1, "disagree": 0}, "mean_difference": 0.04, "mean_absolute_difference_as_percent_of_the_mean_size": 6.7, "mean_absolute_difference_in_changes_between_members_as_percent_of_their_mean_size": 0.0}, "RPBE against r²SCAN+rVV10": {"on_each_member's_sign": {"agree": 0, "disagree": 3}, "on_each_pair's_order": {"agree": 0, "disagree": 1, "too_close_to_tell": 2}, "mean_difference": 1.23, "mean_absolute_difference_as_percent_of_the_mean_size": 206.1, "mean_absolute_difference_in_changes_between_members_as_percent_of_their_mean_size": null}}}, {"quantity": "the reaction energy, in eV", "methods_and_checks": ["A model of a step in thermal atomic layer etching. Materials and reagents are varied systematically, so this pair needn't be a known or workable etch. A star marks what is bound to the surface. Each gas is the one written molecule, though some would condense or form dimers, as those of Al and Ga do strongly. Plane-wave PAW DFT on slabs in the DFT code, with no zero-point terms. A learned potential proposed the structures, r²SCAN+rVV10 converged them, and any other method is a single point on those. This sort missed our check against the temperatures at which chlorosilanes begin to exchange Cl for F on fluoride powders, which tests only an order. Over 14 cases, the path's highest point over the free reagent in r²SCAN+rVV10 put 16 of 22 like pairs (73%) in the measured order, where the mark was 75% and chance gives 50%. No other reagent or sort of surface was tested. Si(CH₃)₄, which doesn't react, lay above SiCl₄ on 5 of the 5 fluorides that have both values, where the mark was 5 of 6. No single step's measured barrier was found. RPBE has no dispersion term, so can put a state that dispersion binds, as it does a large adsorbed molecule, far too high. The methods' agreement is therefore also counted without it. A search with twice the effort and another seed led DFT to a highest saddle or a product over 0.1 eV lower in 8 of 28 repeated cases (by up to 1.19 eV), and to another sort of outcome in 3. On bare oxides alone, it found a lower one in 4 of 7. "], "members": [{"member": "β-ZrF₄(-111)", "note": "F* + CCl₄ → Cl* + CFCl₃. Its own record lists a doubt.", "r²SCAN+rVV10": 0.01, "HSE06-D3(BJ)": 0.01, "rev-vdW-DF2": 0.12, "RPBE": 0.13}, {"member": "β-ZrF₄(100)", "note": "F* + CCl₄ → Cl* + CFCl₃.", "r²SCAN+rVV10": -0.01, "HSE06-D3(BJ)": -0.01, "rev-vdW-DF2": 0.11, "RPBE": 0.17, "ωB97M-V": 0.06}, {"member": "β-ZrF₄(100) with one added ZrF₄ unit", "note": "F* + CCl₄ → Cl* + CFCl₃. The surfaces before and after are each in the lowest form that was found with the ligand on that atom, and not the path's own. Any moves count from a rebuilt surface, 0.06 eV below the prepared one in r²SCAN+rVV10, in which the Zr atom has 6 F as neighbours. r²SCAN+rVV10 chose those forms, and in rev-vdW-DF2, RPBE and HSE06-D3(BJ) the path's own starting surface is lower, and in RPBE the path's own product is lower. Its own record lists a doubt.", "r²SCAN+rVV10": -0.01, "rev-vdW-DF2": 0.11, "RPBE": 0.11, "HSE06-D3(BJ)": 0.0, "ωB97M-V": 0.06}], "agreement": {"margin": 0.03, "all methods but RPBE": {"on_each_member's_sign": {"agree": 0, "disagree": 0, "too_close_to_tell": 3}, "on_each_pair's_order": {"agree": 0, "disagree": 0, "too_close_to_tell": 3}}, "all methods": {"on_each_member's_sign": {"agree": 0, "disagree": 0, "too_close_to_tell": 3}, "on_each_pair's_order": {"agree": 0, "disagree": 0, "too_close_to_tell": 3}}, "HSE06-D3(BJ) against r²SCAN+rVV10": {"on_each_member's_sign": {"agree": 0, "disagree": 0, "too_close_to_tell": 3}, "on_each_pair's_order": {"agree": 0, "disagree": 0, "too_close_to_tell": 3}, "mean_difference": 0.00333, "mean_absolute_difference_as_percent_of_the_mean_size": null, "mean_absolute_difference_in_changes_between_members_as_percent_of_their_mean_size": null}, "rev-vdW-DF2 against r²SCAN+rVV10": {"on_each_member's_sign": {"agree": 0, "disagree": 0, "too_close_to_tell": 3}, "on_each_pair's_order": {"agree": 0, "disagree": 0, "too_close_to_tell": 3}, "mean_difference": 0.117, "mean_absolute_difference_as_percent_of_the_mean_size": null, "mean_absolute_difference_in_changes_between_members_as_percent_of_their_mean_size": null}, "ωB97M-V against r²SCAN+rVV10": {"on_each_member's_sign": {"agree": 0, "disagree": 0, "too_close_to_tell": 2}, "on_each_pair's_order": {"agree": 0, "disagree": 0, "too_close_to_tell": 1}, "mean_difference": 0.07, "mean_absolute_difference_as_percent_of_the_mean_size": null, "mean_absolute_difference_in_changes_between_members_as_percent_of_their_mean_size": null}, "RPBE against r²SCAN+rVV10": {"on_each_member's_sign": {"agree": 0, "disagree": 0, "too_close_to_tell": 3}, "on_each_pair's_order": {"agree": 0, "disagree": 0, "too_close_to_tell": 3}, "mean_difference": 0.14, "mean_absolute_difference_as_percent_of_the_mean_size": null, "mean_absolute_difference_in_changes_between_members_as_percent_of_their_mean_size": null}}}]}